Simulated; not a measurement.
{"formula": "LiAg2LaCl6", "space_group": "R3", "property": "orbital make-up of the electronic states", "method": {"name": "r²SCAN+rVV10, with Löwdin's projections of the states", "program": "our DFT code", "known_error": "In our tests on 61 crystals, our DFT code and VASP agreed within 0.05 eV on a centre and 1 point on a share nine times in ten, but another choice of orbitals often changes a share by 10 to 60% of itself, and typically moves a centre by 0.1 eV, or by 0.3 for an early metal's d and 0.7 for a metal's p."}, "notes": ["Our DFT code projects the states on free atoms' orbitals, made orthogonal by Löwdin's method, and our own script averages over energy, so counts and shares are approximate.", "A shell's centre is the mean energy of the middle 80% of its filled states, over all its element's atoms, and its marks are the means around their 10% and 90% points. Its count includes its share of the bonds, so a formally empty shell has one too.", "Energies are from the valence-band top, and states are counted down to −12 eV, or −17 for La 5d and Cl 3p. A shell may have gaps between its marks, so its centre is a mean and needn't be a level. Weight in a distant band can pull a mark far out, and the centre too.", "The shares of the highest filled and the lowest empty state are means over any states that are degenerate with them. Those within 0.3 eV can differ, since a flatter band nearby can outweigh that state.", "The rest of the states lies in shells that aren't named, such as most elements' outer s, or in no orbital, as between the atoms. At the lowest empty state it is so large that the named shells are a poor description. Most metals' empty p shells aren't projected on, so their neighbours' counts and shares take in part of that weight.", "The d shell of La is wide enough to take in part of the neighbours' states, so its weight in the filled states can be too high.", "The f shell of La is empty in the free atom, so its count is mixed in from other states, and its weight in the filled states depends much on the projection.", "r²SCAN puts the empty f levels of La too low, so their share of the lowest empty states can be too high.", "The remaining notes are on the crystal's structure and ground state.", "r²SCAN+rVV10 puts Cu's and Ag's filled d levels too high, so such a compound's gap is typically 1 to 2 eV too narrow, and can close."], "caution": "The crystal's structure or ground state is in some doubt; see the notes after the results.", "structure": {"cell": {"a": 6.76, "c": 18.52}, "sites": [["Li", "3a", 0, 0, 0], ["Ag", "3a", 0, 0, 0.2011], ["Ag", "3a", 0, 0, 0.6947], ["La", "3a", 0, 0, 0.5], ["Cl", "9b", 0.0016, 0.3003, 0.0889], ["Cl", "9b", 0.0227, 0.6873, 0.5952]], "relaxed_in": "r²SCAN+rVV10", "starting_structure": "a calculated one from the Alexandria database"}, "values": {"filled_shells": {"Ag 4d": {"electrons_per_atom": 9.9, "centre_eV": -1.77, "lower_mark_eV": -3.5, "upper_mark_eV": -0.4}, "La 5d": {"electrons_per_atom": 1.5, "centre_eV": null, "lower_mark_eV": null, "upper_mark_eV": -1.7}, "La 4f": {"electrons_per_atom": 0.2, "centre_eV": -2.09, "lower_mark_eV": -3.4, "upper_mark_eV": -0.7}, "Cl 3p": {"electrons_per_atom": 5.5, "centre_eV": -2.71, "lower_mark_eV": -3.9, "upper_mark_eV": -0.9}}, "shares_within_0.3_eV_of_the_valence_band_top_percent": {"Ag 4d": 52, "Cl 3p": 46, "La 5d": 1, "the rest": 1}, "shares_within_0.3_eV_of_the_conduction_band_bottom_percent": {"La 4f": 92, "Cl 3p": 1, "La 5d": 1, "the rest": 6}, "shares_of_the_highest_filled_state_percent": {"Ag 4d": 50, "Cl 3p": 48, "La 5d": 1, "the rest": 1}, "shares_of_the_lowest_empty_state_percent": {"La 4f": 7, "Cl 3p": 4, "La 5d": 1, "the rest": 87}}, "ground_state": {"method": "r²SCAN+rVV10", "program": "our DFT code", "energy_above_hull_meV_per_atom": 75, "magnetic_order": "none"}, "notes_on_the_results": {"notes": ["Part of La 5d lies far down, among the s bands, which pull its lower mark down to −14.8 eV, and can pull its centre too, which comes out at −4.71 eV, so neither is given as a value.", "The remaining notes are on the crystal's structure and ground state.", "The crystal's relaxation moved far from the starting structure."]}, "run_times": {"this_property": ["Our DFT code, r²SCAN+rVV10 single point with density of states (10 atoms, 5×5×5 k-mesh, 10×10×10 k-mesh for the density of states): 57 s on 16 vCPUs (Intel Xeon)."]}}